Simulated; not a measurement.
{"formula": "Eu2SiS4", "space_group": "P2_1/m", "property": "barrier to an ion's migration", "of": {"ion": "Eu", "charge": 2, "mechanism": "interstitial", "path": "the easiest that leads in all three directions"}, "method": {"name": "r²SCAN in a supercell, on paths from nudged elastic bands in the learned potential PET-OMat", "program": "The DFT code, with UPET 0.3.1 and ASE 3.30 for the paths", "known_error": "For insulators' own interstitials we have compared only four barriers with measurements, and plain r²SCAN was 0.2 to 0.4 eV too low for F in three fluorites, and 0.06 for Ag in AgBr; none of those tests was on a magnet."}, "notes": ["For such a defect a potential can be much farther from DFT than for a simple ion in a salt.", "The remaining notes are on the crystal's structure and ground state.", "r²SCAN can make the volume of a compound of divalent Eu 5% too small.", "r²SCAN puts europium's filled 4f states too high, so the real gap may be much wider than r²SCAN's.", "r²SCAN can choose the wrong magnetic order, or give one to a crystal that really has none."], "caution": "Some of these results are doubtful; see the notes after them.", "structure": {"cell": {"a": 6.547, "b": 6.584, "c": 8.09, "beta": 108.09}, "sites": [["Eu", "2e", 0.2175, 0.25, 0.0503], ["Eu", "2e", 0.2713, 0.25, 0.5693], ["Si", "2e", 0.7762, 0.25, 0.2012], ["S", "2e", 0.5821, 0.25, 0.3685], ["S", "2e", 0.6067, 0.25, 0.9317], ["S", "4f", 0.009, -0.0003, 0.7391]], "relaxed_in": "r²SCAN", "starting_structure": "a measured one from the Crystallography Open Database"}, "values": {"barrier_in_all_three_directions_eV": null}, "ground_state": {"method": "r²SCAN", "program": "dft", "energy_above_hull_meV_per_atom": 0, "magnetic_order": "ferromagnetic"}, "notes_on_the_results": {"notes": ["No barrier is given, since with the charge of Eu as a simple ion, the saddle's supercell has no gap left, so either that isn't its charge, a level of the interstitial's own is partly filled, or the supercell is too small.", "The search ran in the learned potential PET-OMat, in a supercell of 56 atoms that repeats every 10.9 Å, with the crystal's lattice held. The interstitial is made by adding Eu²⁺, against a uniform background charge. The crystal's gap is too narrow to tell whether the interstitial keeps that charge, or passes some of it to the bands.", "In PET-OMat the perfect supercell is slightly unstable: relaxed from small random shifts, its atoms end up to 0.21 Å from their sites, and its energy falls by 1.4 meV per atom, or 0.08 eV in all. The hops are those of the distorted supercell, with one of each kind standing for the rest.", "As the potential relaxes it in this supercell, without DFT, the interstitial is at (0.31, 0.71, 0.32), with 5 S at 2.63 to 2.95 Å and 1 Eu at 3.30 Å.", "Energies are counted from the interstitial's lowest form, and the potential's values, in the same supercell, are in brackets. Those values, all of the potential's other figures below and the lengths of the hops come from structures that the potential relaxed and DFT didn't. The hops calculated in r²SCAN are one of 6.30 Å, with its saddle at 1.28 eV (1.21); one in which 2 atoms move together, by 4.96 and 3.71 Å, at 1.65 eV (1.38).", "The potential's own energies, on structures that it relaxed and DFT didn't, give 1.38 eV in this supercell. DFT has no energy for the saddle that limits the path, so none of its figures counts as a value.", "In the supercell the potential has 0.69 eV for the saddle that limits its own easiest path, and on the same structures, with no atom moved, a second potential, MACE-MPA-0, has 0.71 eV."]}, "run_times": {"this_property": ["The learned potential PET-OMat, relaxations and nudged elastic bands for an interstitial's hops, then single points of the smaller cell in MACE-MPA-0 (57 atoms, at least 10 paths, minima and saddles relaxed again with 281 atoms): 16 min on 16 vCPUs (AMD EPYC).", "The learned potential PET-OMat, finite-difference Hessian to precondition DFT's steps, 3 runs (57 atoms): 24 to 46 s each on 4 vCPUs (AMD EPYC), summing to 95 s.", "r²SCAN single point, 9 runs (57 atoms, 4 k-points, spin-polarised, charged cell): 18 to 53 s each on 16 vCPUs, summing to 5.3 min.", "Together these used 5.9 vCPU-hours."]}}